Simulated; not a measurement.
{"formula": "LiGaSe2", "space_group": "Pna2_1", "property": "spin–orbit splittings at the band edges", "method": {"name": "r²SCAN with spin–orbit coupling", "program": "dft", "known_error": "In our tests on 11 semiconductors with no atom heavier than tellurium, r²SCAN's split-off energies were typically 5% under the measured ones (in Carrier and Wei, arXiv:cond-mat/0403409), while its gaps are usually too narrow, and its spin splittings have had only one test against measurement (Sakano et al., arXiv:1205.3005)."}, "notes": ["The bands, and so the gap, were made self-consistent with spin–orbit coupling, with no atom moved.", "The remaining notes are on the crystal's structure and ground state.", "The gap in r²SCAN is typically 20 to 30% too narrow, by our tests."], "structure": {"cell": {"a": 6.878, "b": 8.278, "c": 6.591}, "sites": [["Li", "4a", 0.0875, 0.1218, 0], ["Ga", "4a", 0.0729, 0.626, 0.0032], ["Se", "4a", 0.0662, 0.6184, 0.3704], ["Se", "4a", 0.0937, 0.1346, 0.3871]], "relaxed_in": "r²SCAN", "starting_structure": "a measured one from the Crystallography Open Database"}, "values": {"r²SCAN_gap_without_the_coupling_eV": 2.73, "r²SCAN_gap_with_the_coupling_eV": 2.63, "valence_top_at": "Γ", "conduction_bottom_at": "Γ", "valence_spin_splitting_meV": 0, "valence_spin_splitting_coefficient_α_eV_Å": 0.12, "conduction_spin_splitting_meV": 0, "conduction_spin_splitting_coefficient_α_eV_Å": "under 0.05"}, "measured": ["The measured band gap is 3.66 eV, at 80 K, from the optical absorption edge, on a single crystal, taken here to be of the form with space group Pna2_1 (Lavrentyev et al., Optical Materials, 2017).", "A measured gap includes the effects of vibrations and of spin–orbit coupling, which usually narrow it, and an optical one is lower again by the exciton's binding. Where the gap is indirect, a value that isn't said to be direct or indirect may be the lowest direct gap.", "Measured: band gap 3.34 eV (single crystal, 298 K)."], "ground_state": {"method": "r²SCAN", "program": "dft", "energy_above_hull_meV_per_atom": 0, "magnetic_order": "none"}, "notes_on_the_results": {"notes": ["Without the coupling, the valence edge at Γ has three levels within 206 meV. With it, the second pair of levels there lies 118 meV lower than the first, and the third 481 meV lower. The closest fit to one threefold level has a split-off energy of 396 meV. That doesn't count as a value, since without the coupling another level lies 427 meV lower, and the coupling here may be strong enough to mingle the two.", "Without the coupling, the conduction edge isn't a threefold level that lies clear of the other bands, so it gets no split-off energy.", "Spins at the valence edge: the band's two branches lie within 1 meV of each other. Near Γ they part by 2αk, with a linear coefficient α of 0.12 eV Å along [1 0 0] and next to nothing across it. The spins keep mostly to one axis, along [0 1 0]. Their component along it makes up 100% of their squared length, with each direction of k weighted by its splitting squared. Rashba's pattern makes up 45% of the spins' squared length, with the same weights.", "Spins at the conduction edge: the band's two branches lie within 1 meV of each other. Near Γ they have no splitting that is linear in k, or one with a coefficient under 0.05 eV Å. The fit gives about 0.010, which is too small to be resolved here."]}, "run_times": {"this_property": ["r²SCAN+SOC single point with band energies (16 atoms, 36 k-points, with a search for the band edges over many further k-points): 1.8 min on 16 vCPUs (AMD EPYC)."]}}